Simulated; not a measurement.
{"formula": "Cu3TiTe4", "space_group": "P-43m", "property": "relaxed structure and formation energy", "method": {"name": "r²SCAN+rVV10", "program": "dft", "known_error": "On compounds with a large volume per atom in our tests, it missed measured formation enthalpies by 0.06 eV per atom and volumes by 1.7% on average. Its competing phases and elements may have used one too. Put on one zero, their energies agreed within 0.13 meV per atom in nine of ten, but about one magnetic run in fifty ended in another state."}, "notes": ["A learned potential took the relaxation's first steps, and DFT finished it. No distortion of lower symmetry was looked for, except any that an order of spins or orbitals brings, so the crystal may be unstable against one.", "The values with spin–orbit coupling rest on a further run, with no atom moved. All the others leave it out.", "The hull is built from a list of measured and predicted phases of these elements, in the same method. Most of those were relaxed by a learned potential and then loosely by DFT, which in a few left the potential's cell as it was.", "In our tests the cohesive energies of 22 transition metals missed by 0.4 eV per atom on average, and a compound carries its elements' errors in proportion.", "The states at the Fermi level are averaged over about 0.1 eV.", "The formation energy is relative to fcc Cu, ω-Ti (lower in r²SCAN+rVV10 than its usual form) and trigonal Te.", "Our list of phases has no other structure of this formula, so none was compared."], "structure": {"cell": {"a": 5.859}, "sites": [["Cu", "3c", 0, 0.5, 0.5], ["Ti", "1b", 0.5, 0.5, 0.5], ["Te", "4e", 0.2394, 0.2394, 0.2394]], "relaxed_in": "r²SCAN+rVV10", "before_relaxation": {"source": "a calculated one, made by putting other elements into a structure from the Materials Project or the Crystallography Open Database and relaxing it with the learned potential PET-OMat", "space_group": "P-43m", "cell": {"a": 5.967}, "sites": [["Cu", "3c", 0, 0.5, 0.5], ["Ti", "1b", 0.5, 0.5, 0.5], ["Te", "4e", 0.2437, 0.2437, 0.2437]]}}, "values": {"formation_energy_eV_per_atom": -0.371, "energy_above_hull_meV_per_atom": 10, "cohesive_energy_eV_per_atom": 3.79, "band_gap_eV": 0.0, "states_at_fermi_level_per_eV_per_atom": 0.86, "unenhanced_sommerfeld_coefficient_mJ_per_K2_per_mol_of_atoms": 2.02, "density_g_per_cm3": 6.18, "volume_Å3_per_atom": 25.14, "magnetic_order": "none", "formation_energy_with_spin_orbit_eV_per_atom": -0.367, "band_gap_with_spin_orbit_eV": 0.0, "states_at_fermi_level_with_spin_orbit_per_eV_per_atom": 0.8, "dimensions_of_bonding": 3, "is_polar": false, "nearest_neighbours_Å": {"Cu–Te": 2.57, "Ti–Te": 2.64}, "neighbours": {"Cu": "4 Te at 2.57 Å and 2 Ti at 2.93 Å [CuTe₄ tetrahedron, angles 107 to 114°]", "Ti": "4 Te at 2.64 Å and 6 Cu at 2.93 Å [TiTe₄ tetrahedron]", "Te": "3 Cu at 2.57 Å and 1 Ti at 2.64 Å"}, "lowest_mixture_of_other_formulas": [{"formula": "Cu2TiTe3", "space_group": "C2/m", "share_of_atoms": 0.75, "formation_energy_eV_per_atom": -0.485, "structure_is_from": "the Materials Project"}, {"formula": "CuTe", "space_group": "Pmmn", "share_of_atoms": 0.25, "formation_energy_eV_per_atom": -0.069, "structure_is_from": "the Materials Project"}], "energy_above_that_mixture_meV_per_atom": 10}, "notes_on_the_results": {"notes": ["Through its 4 Te, Cu shares edges with 2 Ti, and corners with 8 Cu (Cu–Te–Cu 107°). Through its 4 Te, Ti shares edges with 6 Cu.", "The relaxed crystal is itself among the listed phases, one from OQMD.", "No lower state came from starting with parallel or opposed spins."]}, "run_times": {"relaxation_and_ground_state": ["r²SCAN+rVV10 single point, 6 runs (8 atoms): from 7 s (256 k-points, light settings) to 15 s (256 k-points, spin-polarised, light settings) on 4 vCPUs, summing to 65 s.", "r²SCAN+rVV10 single point, 2 runs (16 atoms, 128 k-points, spin-polarised, light settings): 9 to 14 s each on 16 vCPUs (AMD EPYC).", "r²SCAN+rVV10 relaxation (8 atoms, 256 k-points, 5 steps): 13 s on 4 vCPUs (Intel Xeon 6975P-C).", "r²SCAN+rVV10 single point with band energies (8 atoms, 256 k-points, bands at 72 k-points): 25 s on 4 vCPUs (AMD EPYC).", "r²SCAN+rVV10 single point with density of states (8 atoms, 5×5×5 k-mesh, 10×10×10 k-mesh for the density of states): 14 s on 4 vCPUs (Intel Xeon 6975P-C).", "r²SCAN+rVV10+SOC single point with density of states (8 atoms, 5×5×5 k-mesh, 10×10×10 k-mesh for the density of states): 87 s on 16 vCPUs (Intel Xeon).", "Together these used 37 vCPU-minutes."]}}